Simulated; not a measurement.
{"formula": "C16H13AuCl4N2", "space_group": "Pc", "property": "Mössbauer parameters", "of": {"nucleus": "197Au"}, "method": {"name": "r²SCAN+rVV10", "program": "dft", "known_error": "Those of linear gold(I) were 11 to 38% too small, and those of square-planar gold(III) up to 1.9 mm/s off, most of all where the measured one is near zero."}, "notes": ["Spin–orbit coupling is left out, which can move the gradients at and beside Au. In our tests it moved some heavy elements' by next to nothing, and Bi's in Bi₂Se₃ by over half."], "caution": "The crystal's structure or ground state is in some doubt; see the notes after the results.", "values": {"sites": {"Au": {"isomer_shift_mm_per_s": null, "quadrupole_splitting_mm_per_s": -0.13, "Vzz_1e21_V_per_m2": -1.2, "asymmetry": 0.52, "Vzz_axis": "towards a neighbouring Cl"}}}, "structure": {"cell": {"a": 9.286, "b": 12.338, "c": 7.509, "beta": 96.61}, "sites": [["N", "2a", 0.0004, 0.1859, 0.0053], ["N", "2a", 0.2094, 0.2812, 0.8432], ["H", "2a", 0.066, 0.1154, 0.6465], ["H", "2a", 0.1298, 0.2362, 0.9093], ["H", "2a", 0.1237, 0.4237, 0.93], ["H", "2a", 0.2515, 0.2026, 0.2156], ["H", "2a", 0.3124, 0.4621, 0.3065], ["H", "2a", 0.4904, 0.1217, 0.3156], ["H", "2a", 0.4949, 0.2447, 0.6175], ["H", "2a", 0.5034, 0.4449, 0.6526], ["H", "2a", 0.5185, 0.0782, 0.8261], ["H", "2a", 0.6428, 0.2307, 0.9312], ["H", "2a", 0.6419, 0.0616, 0.118], ["H", "2a", 0.8786, 0.3039, 0.8634], ["H", "2a", 0.8772, 0.02, 0.7381], ["Au", "2a", 0.7971, 0.3411, 0.3422], ["C", "2a", 0.0018, 0.0964, 0.1081], ["C", "2a", 0.1436, 0.0491, 0.1726], ["C", "2a", 0.1581, 0.0633, 0.6872], ["C", "2a", 0.209, 0.3893, 0.8603], ["C", "2a", 0.2642, 0.1152, 0.2198], ["C", "2a", 0.293, 0.1092, 0.743], ["C", "2a", 0.3078, 0.2275, 0.7579], ["C", "2a", 0.3135, 0.4508, 0.7918], ["C", "2a", 0.3982, 0.0695, 0.2764], ["C", "2a", 0.4136, 0.0424, 0.7843], ["C", "2a", 0.4158, 0.2863, 0.6881], ["C", "2a", 0.4191, 0.3983, 0.7061], ["C", "2a", 0.7421, 0.1894, 0.9811], ["C", "2a", 0.7425, 0.0966, 0.0852], ["C", "2a", 0.8741, 0.2315, 0.9448], ["C", "2a", 0.8736, 0.0501, 0.1513], ["Cl", "2a", 0.0445, 0.331, 0.4176], ["Cl", "2a", 0.5501, 0.3436, 0.2569], ["Cl", "2a", 0.7646, 0.1922, 0.5188], ["Cl", "2a", 0.8284, 0.4894, 0.1653]], "relaxed_in": "r²SCAN+rVV10", "starting_structure": "a measured one from the Crystallography Open Database"}, "ground_state": {"method": "r²SCAN+rVV10", "program": "dft", "energy_above_hull_meV_per_atom": 220, "magnetic_order": "none"}, "notes_on_the_results": {"notes": ["The parameters are for atoms at rest. Velocities are for the γ ray of 77.3 keV. The splitting has the sign of eQVzz, for the ground level's tabulated quadrupole moment Q of +547 mb (Stone, IAEA, INDC(NDS)-0833, 2021).", "At Au the isomer shift comes out as +0.49 mm/s.", "By Löwdin's projections in the DFT code, Au's d orbitals hold 9.23 electrons, and dxy + dx²−y² − (dxz + dyz)/2 − dz² is +0.30, with z along the axis of Vzz. These counts move charge from anions to cations, so they compare only between sites with like neighbours, and to about 0.03 electron. A positive imbalance makes Vzz more positive, but uneven p orbitals, which aren't counted, often outweigh it.", "The isomer shift is against a source in Pt, from the density at the nucleus by a straight line that is fitted to the measured shifts of 12 sites. It misses those by nearly a fifth of their range, so the shift isn't given as a value.", "The remaining notes are on the crystal's structure and ground state.", "In our tests on crystals of molecules, so narrow a gap in r²SCAN+rVV10 was typically 25 to 40% narrower than HSE06's."]}, "run_times": {"this_property": ["r²SCAN+rVV10 single point with electric field gradients (72 atoms, 48 k-points): 52 s on 4 vCPUs (Intel Xeon).", "r²SCAN+rVV10 single point (72 atoms, 48 k-points): 44 s on 16 vCPUs (AMD EPYC).", "Together these used 15 vCPU-minutes."]}}